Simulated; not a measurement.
{"formula": "Sr8PdPt2", "space_group": "C2/m", "property": "orbital make-up of the electronic states", "method": {"name": "r²SCAN, with Löwdin's projections of the states", "program": "our DFT code", "known_error": "In our tests on 61 crystals, our DFT code and VASP agreed within 0.05 eV on a centre and 1 point on a share nine times in ten, but another choice of orbitals often changes a share by 10 to 60% of itself, and typically moves a centre by 0.1 eV, or by 0.3 for an early metal's d and 0.7 for a metal's p."}, "notes": ["Our DFT code projects the states on free atoms' orbitals, made orthogonal by Löwdin's method, and our own script averages over energy, so counts and shares are approximate.", "A shell's centre is the mean energy of the middle 80% of its filled states, over all its element's atoms, and its marks are the means around their 10% and 90% points. Its count includes its share of the bonds, so a formally empty shell has one too.", "Energies are from the Fermi level, and states are counted down to −12 eV. A shell may have gaps between its marks, so its centre is a mean and needn't be a level. Weight in a distant band can pull a mark far out, and the centre too.", "Densities of states are of both spins, and are converged to about 5%, except beside narrow peaks and in dips. Those at the Fermi level are averaged over about 0.1 eV, so beside a steep edge they take in its tail.", "The rest of the states lies in shells that aren't named, such as most elements' outer s, or in no orbital, as between the atoms. Most metals' empty p shells aren't projected on, so their neighbours' counts and shares take in part of that weight.", "The empty d shell of Sr is projected on for the shares, and not for the counts.", "The d shell of Sr is wide enough to take in part of the neighbours' states, so its weight at the Fermi level can be too high.", "These states are calculated without spin–orbit coupling, which would split Pt 5d."], "structure": {"cell": {"a": 13.132, "b": 9.501, "c": 7.382, "beta": 107.39}, "sites": [["Sr", "4i", 0.1406, 0, 0.7511], ["Sr", "4i", 0.4265, 0, 0.2429], ["Sr", "8j", 0.1488, 0.2058, 0.2643], ["Pd", "2a", 0, 0, 0], ["Pt", "4i", 0.3126, 0, 0.5475]], "relaxed_in": "r²SCAN", "starting_structure": "a calculated one from the Alexandria database"}, "values": {"filled_shells": {"Pd 4d": {"electrons_per_atom": 9.8, "centre_eV": -3.02, "lower_mark_eV": -3.2, "upper_mark_eV": -2.8}, "Pt 5d": {"electrons_per_atom": 9.6, "centre_eV": -2.88, "lower_mark_eV": -3.1, "upper_mark_eV": -2.7}}, "states_at_the_fermi_level_per_eV_per_atom": 0.51, "mean_states_per_eV_per_atom_in_ranges_from_the_fermi_level": {"−1.5 to 0 eV": 0.55, "−0.3 to 0 eV": 0.46, "0 to 0.3 eV": 0.61, "0 to 1.5 eV": 1.01}, "shares_at_the_fermi_level_percent": {"Sr 4d": 69, "Pt 5d": 2, "Pd 4d": 1, "the rest": 28}, "states_at_the_fermi_level_per_eV_per_atom_of_its_element": {"Sr 4d": 0.48, "Pd 4d": 0.039, "Pt 5d": 0.065}}, "ground_state": {"method": "r²SCAN", "program": "our DFT code", "energy_above_hull_meV_per_atom": 29, "magnetic_order": "none"}, "notes_on_the_results": {"notes": ["Within 1.5 eV of the Fermi level the density of states, per eV and atom and averaged over about 0.1 eV, is highest (1.38) at +1.30 eV. Within 1.5 eV of the Fermi level it is lowest (0.40) at −0.75 eV."]}, "run_times": {"this_property": ["Our DFT code, r²SCAN single point with density of states, 2 runs (11 atoms, 5×5×5 k-mesh, 810-point k-mesh for the density of states): 57 to 58 s each on 16 vCPUs (AMD EPYC).", "Of these, the runs added for the analysis of the shells (methods run: r²SCAN) used 15 vCPU-minutes.", "Of these, the runs added for the analysis of the Fermi level (methods run: r²SCAN) used 15 vCPU-minutes.", "A calculation may also rest on runs that weren't added for it."]}}